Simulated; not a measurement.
{"formula": "BaCoGa3", "space_group": "Pm-3m", "property": "Bader charges", "method": {"name": "r²SCAN, with Bader's analysis of the density", "program": "our DFT code", "known_error": "In our tests on over 100 crystals, our DFT code's and VASP's mean charges of an element differed by 0.01 e in the median, and by about 0.3 e at most, in perchlorates, where our DFT code's match a calculation with all the electrons."}, "notes": ["A Bader charge is not an oxidation state: in a salt it's usually smaller, and in an alloy it also counts how the atoms share the space.", "Our own script averages the atoms' charges, and gives any maximum of the density on a bond between two like atoms of a non-metal or metalloid to those atoms.", "Electrons between the atoms, as in an electride, count as an atom's unless the density has a maximum there.", "The remaining notes are on the crystal's structure and ground state.", "r²SCAN puts the magnetic metals Cr, Fe and Co too low in energy beside many of their compounds, so one that has been made can seem unstable, most of all where that element is among its competing phases."], "caution": "The crystal's structure or ground state is in some doubt; see the notes after the results.", "structure": {"cell": {"a": 4.681}, "sites": [["Ba", "1a", 0, 0, 0], ["Co", "1b", 0.5, 0.5, 0.5], ["Ga", "3c", 0, 0.5, 0.5]], "relaxed_in": "r²SCAN", "starting_structure": "a calculated one from the Alexandria database"}, "values": {"mean_charges_e": {"Ba": 1.0, "Co": -0.59, "Ga": -0.14}, "mean_basin_volumes_Å3": {"Ba": 25.6, "Co": 15.0, "Ga": 20.6}}, "ground_state": {"method": "r²SCAN", "program": "our DFT code", "energy_above_hull_meV_per_atom": 96, "magnetic_order": "antiferromagnetic"}, "notes_on_the_results": {"notes": ["The remaining notes are on the crystal's structure and ground state.", "Only some starts reach its moments, and DFT often gives such a metal moments that the real one lacks, so this one's may not be real."]}, "run_times": {"this_property": ["Our DFT code, r²SCAN single point with Bader charges (10 atoms, 432 k-points, spin-polarised): 19 s on 16 vCPUs (AMD EPYC)."]}}